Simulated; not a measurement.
{"formula": "TmO(OH)", "space_group": "P2_1/m", "property": "relaxed structure and formation energy", "method": {"name": "r²SCAN", "program": "our DFT code", "known_error": "On compounds of trivalent lanthanides with 4f in the core in our tests, it missed measured volumes by 1.5% and five formation enthalpies by 0.1 eV per atom on average. Its competing phases and elements may have used any of our builds. Put on one zero, their energies agreed within 0.13 meV per atom in nine of ten, but about one magnetic run in fifty ended in another state."}, "notes": ["A learned potential took the relaxation's first steps, and DFT finished it. No distortion of lower symmetry was looked for, except any that an order of spins or orbitals brings, so the crystal may be unstable against one.", "The hull is built from a list of measured and predicted phases of these elements, in the same method. Most of those were relaxed by a learned potential and then loosely by DFT, which in a few left the potential's cell as it was.", "The formation energy leaves out zero-point energy, which matters with so much hydrogen.", "A label such as O1 counts that element's sites, in the structure's order.", "The formation energy is relative to hcp Tm (taken without spin, though weak 5d moments would lower that metal by about 25 meV per atom in r²SCAN with 4f frozen), O₂ molecules and H₂ molecules.", "Tm is calculated as trivalent, with its 4f electrons held in the core, so their moment and levels are left out. Its PAW file is pslibrary's, regenerated with an added f projector that was set by agreement with VASP.", "Holding 4f in the core leaves false steps in formation energy from one lanthanide to the next. In our tests against measurement, and relative to La₂O₃, the sesquioxides in plain r²SCAN are bound too weakly by 0.4 eV for each Pr, 0.25 for Nd and 0.1 for Sm, and too strongly by up to 0.1 for Tb to Er and 0.2 for Tm. Gd's and Lu's, with 4f in the valence, are 0.15 and 0.2 too weak on that scale. The steps are smaller in alloys. The energy above the hull mostly cancels these steps. A frozen 4f shell overstates the lanthanides' contraction. In our r²SCAN tests against measured cells, insulators' volumes were typically 2% too large with Pr or Nd and 1 to 2% too small with Dy to Tm, against 0.5% too large with Y, La or Lu. Tm's empty 4f level may really lie below the conduction band, and narrow the gap.", "The gap in r²SCAN is usually too narrow, unless a real 4f level lies inside it."], "caution": "Some of these results are doubtful; see the notes after them.", "structure": {"cell": {"a": 4.239, "b": 3.552, "c": 5.837, "beta": 109.2}, "sites": [["Tm", "2e", 0.1673, 0.25, 0.3115], ["O", "2e", 0.7329, 0.25, 0.4472], ["O", "2e", 0.7509, 0.25, 0.9379], ["H", "2e", 0.517, 0.25, 0.9195]], "relaxed_in": "r²SCAN", "before_relaxation": {"source": "a calculated one from the Open Quantum Materials Database", "space_group": "P2_1/m", "cell": {"a": 4.24, "b": 3.559, "c": 5.847, "beta": 109.07}, "sites": [["Tm", "2e", 0.1679, 0.25, 0.3114], ["O", "2e", 0.7337, 0.25, 0.4478], ["O", "2e", 0.7497, 0.25, 0.9381], ["H", "2e", 0.5133, 0.25, 0.9201]]}}, "values": {"formation_energy_eV_per_atom": -2.946, "energy_above_hull_meV_per_atom": 0, "band_gap_eV": 4.76, "gap_is_direct": false, "least_direct_gap_eV": 4.81, "density_g_per_cm3": 8.08, "volume_Å3_per_atom": 10.37, "magnetic_order_without_4f_moments": "none", "dimensions_of_bonding": 3, "is_polar": false, "nearest_neighbours_Å": {"O–H": 0.96, "Tm–O": 2.22}, "neighbours": {"Tm": "7 O at 2.22 to 2.39 Å", "O1": "4 Tm (2 at 2.22, 1 at 2.23 and 1 at 2.26 Å)", "O2": "1 H at 0.96 Å and 3 Tm (1 at 2.31 and 2 at 2.39 Å)", "H": "1 O at 0.96 Å, facing 2 O at 2.40 Å (O–H···O 123°)"}, "shortest_distances_of_other_pairs_Å": {"Tm–Tm": 3.45}, "lowest_mixture_of_other_formulas": [{"formula": "Tm(OH)3", "space_group": "P6_3/m", "share_of_atoms": 0.583, "formation_energy_eV_per_atom": -2.136, "structure_is_from": "the Materials Project"}, {"formula": "Tm2O3", "space_group": "Ia-3", "share_of_atoms": 0.417, "formation_energy_eV_per_atom": -4.015, "structure_is_from": "the Materials Project"}], "energy_above_that_mixture_meV_per_atom": -27}, "notes_on_the_results": {"notes": ["Through its 7 O, Tm shares edges with 8 Tm, and corners with 2 Tm.", "Learned potentials relaxed some other structures of this formula and put them higher, and DFT didn't calculate them, so one may still be lower. The nearest is in space group Pnma, and is estimated to lie about 30 meV per atom higher.", "The relaxed crystal is itself among the listed phases, one built by analogy with a form of ErO₂H.", "No moments survive from a start with parallel spins.", "The band gap is indirect, from the zone-boundary point k = (0, 0, 0.5) to Γ. The least direct gap lies at Γ. Here k is in the reciprocal axes of the conventional cell."]}, "run_times": {"relaxation_and_ground_state": ["The learned potential PET-OMat, first guess at the structure, which DFT may not use (8 atoms): 9 s on 4 vCPUs (AMD EPYC).", "Our DFT code, r²SCAN single point, 2 runs (8 atoms): 10 s (120 k-points, spin-polarised) and 14 s (480 k-points) on 4 vCPUs (Intel Xeon).", "Our DFT code, r²SCAN relaxation (8 atoms, 120 k-points, 6 steps): 12 s on 4 vCPUs (Intel Xeon).", "Our DFT code, r²SCAN single point with band energies, 3 runs (8 atoms, 120 k-points): from 7 s (bands at 10 k-points) to 13 s (bands at 217 k-points) on 4 vCPUs (Intel Xeon), summing to 29 s.", "Together these used 4.9 vCPU-minutes."]}}